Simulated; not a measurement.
{"formula": "K3NaFe2O8", "space_group": "P-3m1", "property": "effective masses", "method": {"name": "r²SCAN+U without spin–orbit coupling or phonons, as the bare bands' conductivity masses, averaged over each edge's carriers at 300 K", "program": "The DFT code and BoltzTraP2 26.3.1"}, "notes": ["A carrier's mass is the harmonic mean over directions.", "The distance to the next band is the least at one k-point, among the states within 0.1 eV of the edge.", "The masses are averaged over magnetic domains.", "The moments are held in their order, which a real crystal may have lost at 300 K. Another order, even of nearly the same energy, can halve or double a heavy mass.", "These masses can depend strongly on the U, and with the same U two codes differed by a quarter in one of our tests. Real carriers in such a crystal may hop as small polarons, which are left out.", "The remaining notes are on the crystal's structure and ground state.", "In our tests on oxides, the gap in r²SCAN with a U missed measured ones by 0.5 eV on average, and was about as often too wide as too narrow.", "r²SCAN+U can choose the wrong magnetic order, or give one to a crystal that really has none."], "caution": "Some of these results are doubtful; see the notes after them.", "structure": {"cell": {"a": 5.77, "c": 7.485}, "sites": [["K", "1a", 0, 0, 0], ["K", "2d", "1/3", "2/3", 0.3407], ["Na", "1b", 0, 0, 0.5], ["Fe", "2d", "1/3", "2/3", 0.7776], ["O", "2d", "1/3", "2/3", 0.9933], ["O", "6i", 0.1798, 0.8202, 0.6971]], "relaxed_in": "r²SCAN+U (U = 2.5 eV on Fe)", "starting_structure": "a calculated one from the Materials Project"}, "values": {"electron_mass_mₑ": 5.4, "electron_masses_by_direction_mₑ": {"in the ab plane": 4.2, "along c": 13}, "electron_density_of_states_mass_mₑ": 5.6, "effective_density_of_conduction_states_at_300_K_per_cm3": 3.3e+20, "distance_to_the_next_conduction_band_of_its_spin_eV": 0.02, "hole_mass_mₑ": 13, "hole_masses_by_direction_mₑ": {"in the ab plane": 11, "along c": 22}, "hole_density_of_states_mass_mₑ": 12, "effective_density_of_valence_states_at_300_K_per_cm3": 9.9e+20, "distance_to_the_next_valence_band_of_its_spin_eV": 0.0}, "ground_state": {"method": "r²SCAN+U", "program": "dft", "energy_above_hull_meV_per_atom": 88, "magnetic_order": "antiferromagnetic"}, "notes_on_the_results": {"notes": ["The gap of these bands, 2.05 eV, is well under HSE06's, 3.43, but HSE06 can overstate the gaps of such compounds, so either may be the nearer.", "The magnetic cell is twice as large as the crystal's primitive cell. That folds the bands, so the next band can be the same one, brought from another wavevector."], "on_the_method": {"known_error": "We have no test on magnets or on bands as narrow as its electrons' and holes', whose masses depend strongly on the functional and the U, and whose real carriers often hop as small polarons."}}, "run_times": {"this_property": ["r²SCAN+U single point with band energies, 6 runs (28 atoms, 120 k-points, spin-polarised): from 19 s (bands at 1 k-point) to 1.7 min (bands at 320 k-points) on 16 vCPUs (AMD EPYC), summing to 7.3 min.", "BoltzTraP2, band interpolation and Boltzmann transport (28 atoms, 28 bands, 486 irreducible k-points): 8 s on 4 vCPUs (Intel Xeon).", "Together these used 2.0 vCPU-hours."]}}